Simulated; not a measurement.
{"formula": "YSeBr", "space_group": "Pmmn", "property": "effective masses", "method": {"name": "r²SCAN+rVV10 without spin–orbit coupling or phonons, as the bare bands' conductivity masses, averaged over each edge's carriers at 300 K", "program": "The DFT code and BoltzTraP2 26.3.1", "known_error": "In our tests against HSE06 with spin–orbit coupling, r²SCAN's mean masses were 8% off for the electrons of 12 semiconductors and 13% off for the holes of nine, which were mostly too light."}, "notes": ["The layers lie in the ab plane.", "A carrier's mass is the harmonic mean over directions.", "The distance to the next band is the least at one k-point, among the states within 0.1 eV of the edge.", "Values are capped at 50 mₑ. A heavier mass is only rough, and the interpolation's noise can make it far too light.", "The remaining notes are on the crystal's structure and ground state.", "The gap in r²SCAN+rVV10 is typically 20 to 30% too narrow, by our tests."], "caution": "The crystal's structure or ground state is in some doubt; see the notes after the results.", "structure": {"origin_choice": 2, "cell": {"a": 4.11, "b": 5.629, "c": 7.941}, "sites": [["Y", "2a", 0.25, 0.25, 0.1455], ["Se", "2b", 0.25, 0.75, 0.1054], ["Br", "2b", 0.25, 0.75, 0.6135]], "relaxed_in": "r²SCAN+rVV10", "starting_structure": "a calculated one, made by putting other elements into a structure from the Materials Project or the Crystallography Open Database and relaxing it with the learned potential PET-OMat"}, "values": {"electron_mass_mₑ": 1.0, "electron_masses_by_direction_mₑ": {"along a": 0.73, "along c": 1.2, "along b": 1.4}, "electron_mass_within_layers_mₑ": 0.96, "electron_density_of_states_mass_mₑ": 2.0, "effective_density_of_conduction_states_at_300_K_per_cm3": 7e+19, "conduction_bottom_at": "Γ", "distance_to_the_next_conduction_band_eV": 0.0, "hole_mass_mₑ": 0.82, "hole_masses_by_direction_mₑ": {"along a": 0.44, "along b": 0.72, "along c": "over 50"}, "hole_mass_within_layers_mₑ": 0.55, "hole_density_of_states_mass_mₑ": 1.9, "effective_density_of_valence_states_at_300_K_per_cm3": 6.4e+19, "valence_top_at": "Γ", "distance_to_the_next_valence_band_eV": 0.03}, "ground_state": {"method": "r²SCAN+rVV10", "program": "dft", "energy_above_hull_meV_per_atom": 0, "magnetic_order": "none"}, "notes_on_the_results": {"notes": ["Holes, whose edge lies at Γ: 0.44 mₑ along a, 0.72 along b and 200 along c, with a harmonic mean of 0.82. Within the layers the mass runs from 0.44 mₑ along a to 0.72 along b, with a harmonic mean of 0.55. Their density-of-states mass, with all bands and valleys, is 1.87 mₑ. At the edge's own wavevector, the next band lies 0.08 eV lower. Among the states within 0.1 eV of the edge, that vertical distance falls to about 0.03 eV.", "The remaining notes are on the crystal's structure and ground state.", "The crystal's relaxation moved far from the starting structure."]}, "run_times": {"this_property": ["r²SCAN+rVV10 single point with band energies (6 atoms, 48 k-points, bands at 60 k-points): 9 s on 4 vCPUs (AMD EPYC).", "r²SCAN+rVV10 single point with band energies, 5 runs (6 atoms, 48 k-points): from 5 s (bands at 254 k-points) to 7 s (bands at 320 k-points) on 16 vCPUs, summing to 28 s.", "BoltzTraP2, band interpolation and Boltzmann transport (6 atoms, 5 bands, 792 irreducible k-points): 24 s on 4 vCPUs (Intel Xeon).", "Together these used 9.7 vCPU-minutes."]}}